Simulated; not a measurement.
{"formula": "PuP2O7", "space_group": "Pa-3", "property": "relaxed structure and formation energy", "method": {"name": "r²SCAN", "program": "dft", "known_error": "On compounds of Pa to Cm in our tests, with or without rVV10, it missed over 50 measured formation enthalpies by 0.07 to 0.08 eV per atom and 147 volumes by 2.2% on average."}, "notes": ["A learned potential took the relaxation's first steps, and DFT finished it. No distortion of lower symmetry was looked for, except any that an order of spins or orbitals brings, so the crystal may be unstable against one.", "The values with spin–orbit coupling rest on a further run, with no atom moved and the spins started along c. All the others leave it out. With Pa to Cm we haven't tested the coupling's effect on the formation energy against measurement, and it can differ much between functionals and between programs.", "The hull is built from a list of measured and predicted phases of these elements, in the same method. Most of those were relaxed by a learned potential and then loosely by DFT, which in a few left the potential's cell as it was.", "In our tests the cohesive energies of Th to Cm missed by up to 1 eV per atom.", "The density takes Pu's mass number as 244.", "A label such as O1 counts that element's sites, in the structure's order.", "A partly filled 5f shell has several states in r²SCAN, and a calculation can end in one that is up to 0.1 eV per atom above the lowest, with another gap and another ranking of the magnetic orders.", "The moments on plutonium are the spins alone, without the orbital moment, which opposes the spin and is usually as large or larger. The real moments on plutonium, and their order, may be quite different, or they may vanish.", "Plutonium has no stable isotope, so this crystal is radioactive.", "r²SCAN can choose the wrong magnetic order, or give one to a crystal that really has none."], "caution": "Some of these results are doubtful; see the notes after them.", "structure": {"cell": {"a": 8.802}, "sites": [["Pu", "4a", 0, 0, 0], ["P", "8c", 0.3967, 0.3967, 0.3967], ["O", "4b", 0.5, 0.5, 0.5], ["O", "24d", 0.0548, 0.734, 0.4248]], "relaxed_in": "r²SCAN", "before_relaxation": {"source": "a guess, made by putting other elements into another crystal's structure, and relaxing or resizing it with learned potentials", "space_group": "Pa-3", "cell": {"a": 8.78}, "sites": [["Pu", "4a", 0, 0, 0], ["P", "8c", 0.3968, 0.3968, 0.3968], ["O", "4b", 0.5, 0.5, 0.5], ["O", "24d", 0.0573, 0.7339, 0.4273]]}}, "values": {"formation_energy_eV_per_atom": -2.726, "energy_above_hull_meV_per_atom": 12, "cohesive_energy_eV_per_atom": 5.72, "band_gap_eV": 1.37, "gap_is_direct": true, "least_direct_gap_eV": 1.37, "density_g_per_cm3": 4.07, "volume_Å3_per_atom": 17.05, "magnetic_order": "ferromagnetic", "kind_of_order_is_decided_in_this_method": false, "net_moment_μB_per_formula_unit": 4.0, "formation_energy_with_spin_orbit_eV_per_atom": -2.744, "band_gap_with_spin_orbit_eV": 1.33, "dimensions_of_bonding": 3, "is_polar": false, "nearest_neighbours_Å": {"P–O": 1.51, "Pu–O": 2.22}, "neighbours": {"Pu": "6 O at 2.22 Å [PuO₆ octahedron]", "P": "4 O (3 at 1.51 and 1 at 1.57 Å)", "O1": "2 P at 1.57 Å (180° apart)", "O2": "1 P at 1.51 Å and 1 Pu at 2.22 Å"}, "lowest_mixture_of_other_formulas": [{"formula": "PuP4O12", "space_group": "C2/m", "share_of_atoms": 0.567, "formation_energy_eV_per_atom": -2.535, "structure_is_by_analogy": true}, {"formula": "Pu2O(PO4)2", "space_group": "Cmce", "share_of_atoms": 0.433, "formation_energy_eV_per_atom": -2.954, "structure_is_by_analogy": true}], "energy_above_that_mixture_meV_per_atom": -9}, "measured": ["Measured: density 4.37 g/cm³ (cubic)."], "notes_on_the_results": {"notes": ["Opposed spins lay about as low or lower in the rougher runs, and that order may not have been relaxed in the structure by which parallel spins then gained, so the kind of order isn't decided.", "Through its 6 O, Pu shares corners with 6 P. Through its 4 O, P shares corners with 3 Pu and 1 P (P–O–P 180°).", "The formation energy is relative to distorted δ-Pu (not its usual form, antiferromagnetic in r²SCAN, unlike the real metal), black P (measured enthalpies usually start from red P or else from white P, which lies higher) and O₂ molecules.", "The crystal lies 12 meV per atom above another structure of this formula, one built by analogy with a form of UP₂O₇, in space group P2_12_12_1. That structure has a formation energy of −2.738 eV per atom and 16.1 Å³ per atom, and is listed with 40 atoms in its primitive cell. On its own mesh of k-points, that structure's gap is 1.3 eV in r²SCAN (a full calculation may find another magnetic order, and a gap that differs by about 1 eV).", "The relaxed crystal is itself among the listed phases, one built by analogy with a form of CeP₂O₇.", "A distortion to a lower symmetry strains the crystal by up to 0.4% and shifts atoms by up to 0.02 Å, which is averaged out in the structure that is given.", "The band gap is direct, at Γ. Both edges of the gap belong to the majority spin. The conduction bands are as low at a point near k = (0.3, 0, 0), to within 0.01 eV. r²SCAN puts the filled 5f levels of plutonium too high and the empty ones too low, so the real gap may be much wider than r²SCAN's, as it was by 1.5 to 2 eV in our tests of three dioxides. Here k is in the reciprocal axes of the conventional cell."]}, "run_times": {"relaxation_and_ground_state": ["The learned potential PET-OMat, first guess at the structure, which DFT may not use (40 atoms): 8 s on 4 vCPUs (Intel Xeon).", "r²SCAN single point, 12 runs (spin-polarised): from 59 s (40 atoms, 3×3×3 k-mesh, light settings) to 71 min (80 atoms, 64 k-points) on 16 vCPUs (Intel Xeon), summing to 1.9 h.", "r²SCAN single point (40 atoms, 16 k-points, spin-polarised, light settings): 2.5 min on 4 vCPUs (Intel Xeon).", "r²SCAN single point, 2 runs (spin-polarised): 22 min (40 atoms, 128 k-points) and 24 min (80 atoms, 64 k-points) on 32 vCPUs (Intel Xeon).", "r²SCAN relaxation, 4 runs (spin-polarised): from 3.8 min (40 atoms, 3×3×3 k-mesh, 7 steps) to 78 min (80 atoms, 64 k-points, 2 steps) on 16 vCPUs (Intel Xeon), summing to 1.9 h.", "r²SCAN relaxation (80 atoms, 8 k-points, spin-polarised, 6 steps): 50 min on 32 vCPUs (Intel Xeon).", "r²SCAN relaxation, with its SCF unconverged (80 atoms, 8 k-points, spin-polarised): 14 min on 16 vCPUs (Intel Xeon).", "r²SCAN single point with band energies, 3 runs (40 atoms, spin-polarised): from 3.9 min (3×3×3 k-mesh, bands at 16 k-points) to 31 min (54 k-points, bands at 43 k-points) on 16 vCPUs (Intel Xeon), summing to 42 min.", "r²SCAN+SOC single point with band energies (40 atoms, 3×3×3 k-mesh, bands at 16 k-points): 17 min on 16 vCPUs (AMD EPYC).", "Together these used 131 vCPU-hours."]}}